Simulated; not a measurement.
{"formula": "Ru2NbAl", "space_group": "P4/mmm", "property": "electric field gradients and quadrupole couplings", "method": {"name": "r²SCAN", "program": "dft", "known_error": "In our tests on 74 crystals, 83 quadrupole couplings of various elements lay typically 10% from the measured ones, and within 25% four times in five, though small ones can be far off."}, "notes": ["The gradients are for atoms at rest. Vzz is the tensor's principal value of largest size. A coupling is the size of eQVzz/h, for the isotope's tabulated quadrupole moment Q (Stone, IAEA, INDC(NDS)-0833, 2021)."], "caution": "Some of these results are doubtful; see the notes after them.", "values": {"sites": {"Ru": {"Vzz_1e21_V_per_m2": -4.15, "asymmetry": 0.0, "isotope": "101Ru", "quadrupole_coupling_size_MHz": 46.2, "highest_NQR_line_MHz": 13.9}, "Nb": {"Vzz_1e21_V_per_m2": 3.31, "asymmetry": 0.0, "isotope": "93Nb", "quadrupole_coupling_size_MHz": 25.6, "highest_NQR_line_MHz": 4.26}, "Al": {"Vzz_1e21_V_per_m2": -1.04, "asymmetry": 0.0, "Vzz_axis": "along c", "isotope": "27Al", "quadrupole_coupling_size_MHz": 3.67, "highest_NQR_line_MHz": 1.1}}}, "structure": {"cell": {"a": 3.099, "c": 6.073}, "sites": [["Ru", "2g", 0, 0, 0.2551], ["Nb", "1c", 0.5, 0.5, 0], ["Al", "1d", 0.5, 0.5, 0.5]], "relaxed_in": "r²SCAN", "starting_structure": "a calculated one from the Open Quantum Materials Database"}, "ground_state": {"method": "r²SCAN", "program": "dft", "energy_above_hull_meV_per_atom": 94, "magnetic_order": "none"}, "notes_on_the_results": {"notes": ["By Löwdin's projections, Al's p orbital along the axis of Vzz holds 0.84 electrons, and the two across it 0.72 each on average. These counts move charge from anions to cations, so they compare only between sites with like neighbours, and to about 0.03 electron. In our tests an imbalance of under 0.2 electron followed the gradient poorly.", "At Ru and Nb, a coarser mesh of k-points may change the gradient by up to a quarter, or by 0.04 × 10²¹ V/m² where it is small.", "The remaining notes are on the crystal's structure and ground state.", "The crystal lies 94 meV per atom above another structure of this formula, a measured one (COD 1523383) in space group Fm-3m."]}, "run_times": {"this_property": ["r²SCAN single point with electric field gradients (4 atoms, 16,848 k-points): 15 s on 16 vCPUs (Intel Xeon).", "r²SCAN single point with electric field gradients (4 atoms, 6,498 k-points): 15 s on 4 vCPUs (Intel Xeon).", "r²SCAN single point (4 atoms, 3,584 k-points): 24 s on 4 vCPUs (Intel Xeon).", "Together these used 6.6 vCPU-minutes."]}}